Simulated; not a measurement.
{"formula": "Cs3Bi2Br9", "space_group": "P-3m1", "property": "point defect", "of": {"defect": "Pb on Bi's site"}, "method": {"name": "DD-RSH-CAM supercell at one k-point, with the atoms held where r²SCAN+rVV10 left them after a search in PBEsol, and corrected for its size", "program": "VASP 6.6.1, with our DFT code for the band gap and the permittivities, and pydefect 0.10.1 for the correction", "known_error": "Four deep acceptors' levels were 0.4 to 1.2 eV deeper than measured."}, "notes": ["VASP then ran DD-RSH-CAM on four of the defect's structures and on the perfect cell, with the atoms held. Those are the states that were stable in r²SCAN or might become so, and the hybrid hasn't tested any other charge. The valence-band top is the perfect cell's highest level, moved by r²SCAN's step from its k-point to the true top, and the gap of 4.0 eV is DD-RSH-CAM's by our DFT code. These values leave out spin–orbit coupling, which narrows the ground state's gap by 0.85 eV. DD-RSH-CAM's share of exact exchange falls from 100% at short range to 26% at long range, which is the inverse of the crystal's electronic permittivity, and is half way between at 0.4 Å.", "The exact exchange is cut off at 8.0 Å, the radius of a sphere of the supercell's volume, but the nearest images lie only 9.8 Å apart. A bond's or an ion's electrons spread over an Å or two, so they partly exchange with their own copies, which lowers the valence band, and can put a level in DD-RSH-CAM too high in the gap by perhaps 0.2 eV.", "The remaining notes are on the crystal's structure and ground state.", "Without spin–orbit coupling, the gap in r²SCAN+rVV10 of a compound of Pb, Bi or Po can be far wider than the real one, as it is in PbTe and Bi₂Te₃.", "With spin–orbit coupling a gap in r²SCAN+rVV10 is usually too narrow, so it needn't be nearer the real one than the gap without."], "caution": "Some of these results are doubtful; see the notes after them.", "structure": {"cell": {"a": 7.896, "c": 9.798}, "sites": [["Cs", "1a", 0, 0, 0], ["Cs", "2d", "1/3", "2/3", 0.336], ["Bi", "2d", "1/3", "2/3", 0.8068], ["Br", "3e", 0.5, 0, 0], ["Br", "6i", 0.1638, 0.8362, 0.6593]], "relaxed_in": "r²SCAN+rVV10", "starting_structure": "a measured one from the Crystallography Open Database"}, "values": {"stable_charges": null, "transition_levels": null}, "ground_state": {"method": "r²SCAN+rVV10", "program": "our DFT code", "energy_above_hull_meV_per_atom": 0, "magnetic_order": "none"}, "notes_on_the_results": {"notes": ["Charges from +1 to −1 were calculated, in a supercell of 56 atoms whose images lie 9.8 Å apart. There, at one mean-value k-point, away from Γ, VASP relaxed nine defect structures with PBEsol, and then, with r²SCAN+rVV10, the best at each charge that the defect held. A relaxation stops, often at its first step in the second functional, once it is predicted to gain under 4 meV more in the first or 8 meV in the second, and that gain is counted. One that runs out of steps may have up to 50 meV left. The size correction (after Kumagai and Oba) uses a static permittivity taken as 9.5 to 9.7 by axis. In our DFT code's perturbation theory with r²SCAN a polar vibration is too near zero in frequency to fix the permittivity, and that vibration is taken as real and very soft.", "Its levels in DD-RSH-CAM aren't settled, since the exact exchange reaches too far for a supercell of this shape.", "Counting from the valence-band top, the study from r²SCAN+rVV10's energies, in HSE06's gap of 3.1 eV, has (+1/0) unsettled at 0.05 eV; (0/−1) at 1.20 eV. That puts (0/−1) 1.93 eV below HSE06's conduction-band bottom. That study's energy at a charge of 0 isn't plain r²SCAN's, whose self-interaction tends to spread a carrier. The trapped hole's energy is taken from its orbital, as calculated in the same structure without that carrier.", "These further numbers aren't settled. By DD-RSH-CAM's own states, at +1, 0 and −1, (+1/0) lies 1.05 eV above the valence-band top, and (0/−1) lies 1.41 eV above the valence-band top.", "Another form of this crystal is 4 meV per atom lower, so this one may be unstable to a distortion that this supercell can't hold."]}, "run_times": {"this_property": ["Our DFT code, r²SCAN DFPT permittivity and Born charges with their ground state (14 atoms, 36 k-points, further k-points of its own for the field's response): 15 s on 16 vCPUs (AMD EPYC).", "Our DFT code, RPA@r²SCAN dielectric matrix at one q-point with its ground state (14 atoms, 1 k-point, 2,207 empty bands, 100 eV screening cutoff): 48 s on 16 vCPUs (AMD EPYC).", "Our DFT code, DD-RSH-CAM single point (14 atoms, 18 k-points): 1.7 min on 16 vCPUs (AMD EPYC).", "Our DFT code, DD-RSH-CAM's screened stand-in single point with band energies (14 atoms, 18 k-points, bands at 2 k-points): 1.9 min on 16 vCPUs (Intel Xeon).", "Our DFT code, r²SCAN single point, 2 runs (14 atoms): 8 s (18 k-points) and 23 s (100 k-points) on 4 vCPUs (AMD EPYC).", "Our DFT code, r²SCAN single point with band energies (14 atoms, 18 k-points, bands at 45 k-points): 11 s on 16 vCPUs (AMD EPYC).", "Our DFT code, r²SCAN single point with band energies (14 atoms, 18 k-points, bands at 15 k-points): 18 s on 4 vCPUs (AMD EPYC).", "Our DFT code, HSE06 single point with band energies (14 atoms, 18 k-points, bands at 2 k-points): 85 s on 16 vCPUs (Intel Xeon).", "Our DFT code, r²SCAN single point with band energies (14 atoms, 36 k-points, bands at 4 k-points): 14 s on 4 vCPUs (Intel Xeon).", "Our DFT code, r²SCAN DFPT Γ-point phonons, permittivity and Born charges with their ground state (14 atoms, 36 k-points, further k-points of its own for the field's response): 56 s on 16 vCPUs (Intel Xeon).", "pydefect, finite-size charge corrections, 17 runs: 2 to 4 s each on 4 vCPUs (AMD EPYC), summing to 47 s.", "Its runs, timed or not, include those on the perfect crystal, and the semilocal search for the defect's structures."]}}